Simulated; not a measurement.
{"formula": "KF", "space_group": "Fm-3m", "property": "the electronic permittivity and Born charges in a chosen functional, on the same structure", "method": {"name": "the electrons' response, starting from the crystal as relaxed in r²SCAN", "program": "our DFT code", "settings": {"functional": "pbesol"}, "run_in": "PBEsol", "as_run": ["Our DFT code calculated the response to a field by perturbation theory in PBEsol, on the structure from r²SCAN."], "by_quantity": ["birefringence: PBEsol, on the structure from r²SCAN, of the electrons alone, at long wavelengths; in size", "electronic permittivity: PBEsol, on the structure from r²SCAN", "refractive index: PBEsol, on the structure from r²SCAN, of the electrons alone, at long wavelengths"], "in_general": "Perturbation theory in the chosen functional, with no U, gives the electrons' response to a uniform field, with local fields and exchange and correlation. The structure and magnetic order stay the ground state's, so a difference between functionals is the electrons' alone. Against about 20 crystals' measurements, the mean permittivity in PBEsol was typically 10% high, in r²SCAN 4% high and in HSE06 2% off, more at narrow gaps. Our DFT code, or in a repeat VASP, gives the permittivity and the Born charges, and our own scripts impose the crystal's symmetry and the charges' sum rule, and take square roots for the indices."}, "notes": ["Our DFT code calculated the response to a field by perturbation theory in PBEsol, on the structure from r²SCAN."], "structure": {"cell": {"a": 5.318}, "sites": [["K", "4a", 0, 0, 0], ["F", "4b", 0.5, 0.5, 0.5]], "relaxed_in": "r²SCAN", "starting_structure": "a measured one from the Crystallography Open Database"}, "values": {"electronic_permittivity_in_PBEsol": 2.02, "refractive_index_in_PBEsol": 1.421, "birefringence_in_PBEsol": 0}, "notes_on_the_results": {"notes": ["Electronic permittivity ε∞, with the ions held: 2.02. Well below the gap and above the vibrations, the mean gives a refractive index of 1.421.", "Born charges in e, as means over directions: K +1.14, F −1.14."]}, "run_times": {"this_calculation": ["Our DFT code, PBEsol single point (2 atoms, 6×6×6 k-mesh): 1 s on 4 vCPUs (Intel Xeon).", "Our DFT code, PBEsol DFPT permittivity and Born charges with their ground state (2 atoms, 6×6×6 k-mesh): 2 s on 4 vCPUs (Intel Xeon).", "Together these used 12 vCPU-seconds."]}}